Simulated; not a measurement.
{"formula": "AuIn6Sn2", "space_group": "P-62m", "property": "relaxed structure and formation energy", "method": {"name": "r²SCAN", "program": "dft", "known_error": "On alloys and other crystals with few anions or none in our tests, it missed measured formation enthalpies by 0.05 eV per atom and volumes by 1.5% on average. Its competing phases and elements may have used any of our builds. Put on one zero, their energies agreed within 0.13 meV per atom in nine of ten, but about one magnetic run in fifty ended in another state."}, "notes": ["A learned potential took the relaxation's first steps, and DFT finished it. No distortion of lower symmetry was looked for, except any that an order of spins or orbitals brings, so the crystal may be unstable against one.", "The hull is built from a list of measured and predicted phases of these elements, in the same method. Most of those were relaxed by a learned potential and then loosely by DFT, which in a few left the potential's cell as it was.", "In our tests the cohesive energies of 22 transition metals missed by 0.4 eV per atom on average, and a compound carries its elements' errors in proportion.", "The states at the Fermi level are averaged over about 0.1 eV.", "A label such as In1 counts that element's sites, in the structure's order.", "The formation energy is relative to fcc Au, tetragonal In and grey Sn.", "Our list of phases has no other structure of this formula, so none was compared.", "r²SCAN puts grey tin, the reference for Sn, about 0.1 eV per atom too far below white tin, the metal (against the real difference in Mehl et al., arXiv:2010.07168). So a metal's formation energy can be about 0.1 eV too high for each Sn atom, as our fit to measured intermetallics also finds, with a wide scatter. That changes its energy above the hull only where elemental Sn is a competing phase."], "values": {"formation_energy_eV_per_atom": -0.043, "energy_above_hull_meV_per_atom": 69, "cohesive_energy_eV_per_atom": 2.75, "band_gap_eV": 0.0, "states_at_fermi_level_per_eV_per_atom": 0.4, "unenhanced_sommerfeld_coefficient_mJ_per_K2_per_mol_of_atoms": 0.95, "density_g_per_cm3": 8.02, "volume_Å3_per_atom": 25.84, "magnetic_order": "none", "formation_energy_with_spin_orbit_eV_per_atom": -0.046, "band_gap_with_spin_orbit_eV": 0.0, "states_at_fermi_level_with_spin_orbit_per_eV_per_atom": 0.4, "dimensions_of_bonding": 3, "is_polar": false, "nearest_neighbours_Å": {"Au–In": 2.91, "In–Sn": 3.02}, "neighbours": {"Au": "9 In (6 at 2.91 and 3 at 3.02 Å) [tricapped trigonal prism]", "In1": "1 Au at 3.02 Å, 4 Sn at 3.27 Å and 6 In (4 at 3.43 and 2 at 3.63 Å)", "In2": "2 Au at 2.91 Å, 2 Sn at 3.02 Å and 8 In (2 at 3.35, 4 at 3.43 and 2 at 3.63 Å)", "Sn": "9 In (3 at 3.02 and 6 at 3.27 Å)"}, "lowest_mixture_of_other_formulas": [{"formula": "In", "space_group": "Cmce", "share_of_atoms": 0.444, "formation_energy_eV_per_atom": -0.019, "lies_below_the_elements_reference": true, "structure_is_by_analogy": true}, {"formula": "AuIn2", "space_group": "Fm-3m", "share_of_atoms": 0.333, "formation_energy_eV_per_atom": -0.312, "structure_is_from": "the Materials Project"}, {"formula": "Sn", "share_of_atoms": 0.222}], "energy_above_that_mixture_meV_per_atom": 69}, "structure": {"cell": {"a": 7.855, "c": 4.352}, "sites": [["Au", "1a", 0, 0, 0], ["In", "3f", 0.3847, 0, 0], ["In", "3g", 0.7541, 0, 0.5], ["Sn", "2d", "1/3", "2/3", 0.5]], "relaxed_in": "r²SCAN", "before_relaxation": {"source": "a calculated one from the Alexandria database", "space_group": "P-62m", "cell": {"a": 8.015, "c": 4.323}, "sites": [["Au", "1a", 0, 0, 0], ["In", "3f", 0.3851, 0, 0], ["In", "3g", 0.7543, 0, 0.5], ["Sn", "2d", "1/3", "2/3", 0.5]]}}, "notes_on_the_results": {"notes": ["The values with spin–orbit coupling rest on a further run, with no atom moved. All the others leave it out. The coupling's change in the states at the Fermi level is only rough, above all near a band's edge, since its tetrahedra aren't corrected for the bands' curvature.", "The relaxed crystal is itself among the listed phases, one from Alexandria.", "No lower state came from starting with parallel or opposed spins."]}, "run_times": {"relaxation_and_ground_state": ["The learned potential PET-MAD, first guess at the structure, which DFT may not use (9 atoms): 11 s on 4 vCPUs (Intel Xeon).", "r²SCAN single point, 7 runs (9 atoms): from 14 s (54 k-points, spin-polarised) to 25 s (588 k-points) on 4 vCPUs (AMD EPYC), summing to 2.2 min.", "r²SCAN single point, 3 runs (18 atoms, spin-polarised, light settings): from 13 s (100 k-points) to 25 s (144 k-points) on 16 vCPUs (AMD EPYC), summing to 55 s.", "r²SCAN relaxation (9 atoms, 225 k-points, 6 steps): 37 s on 4 vCPUs (AMD EPYC).", "r²SCAN single point with band energies (9 atoms, 225 k-points, bands at 116 k-points): 13 s on 16 vCPUs (AMD EPYC).", "r²SCAN single point with density of states (9 atoms, 112 k-points, 896-point k-mesh for the density of states): 25 s on 4 vCPUs (AMD EPYC).", "r²SCAN+SOC single point with density of states (9 atoms, 112 k-points, 896-point k-mesh for the density of states): 27 s on 16 vCPUs (AMD EPYC).", "Together these used 39 vCPU-minutes."]}}